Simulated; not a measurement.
{"formula": "AgAuP3", "space_group": "C2/m", "property": "Seebeck coefficient against doping and temperature", "of": {"carriers": "electrons"}, "method": {"name": "Boltzmann equation at a constant relaxation time, on r²SCAN's bands with spin–orbit coupling", "program": "Our DFT code and BoltzTraP2 26.3.1", "known_error": "In our tests on 18 doped crystals with gaps under 1 eV in r²SCAN, it missed 76 measured coefficients by 24 μV/K in the median, and nine in ten by under 100."}, "notes": ["BoltzTraP2 interpolated the bands from 478 k-points that symmetry leaves distinct, and misses further points near the edges by about 2 meV.", "The undoped values hang on the gap, and the coefficient above all on the assumption that electrons and holes have the same relaxation time.", "Each mass is that of one parabolic band with as many electrons and the same conductivity or Seebeck coefficient. Those are of the electrons alone, and count the undoped crystal's own among them.", "The values without an axis are for grains of all orientations side by side. In so low a symmetry the axes are the conductivity's principal ones, which are found anew at each doping and temperature.", "While one sign of carrier conducts, the coefficient depends on how the relaxation time changes with energy, and not on its length. The second set of values has scattering in proportion to the density of states, which in doped crystals missed measurements by more, nearly always falling short, and sometimes had the wrong sign.", "Doping only moves the Fermi level in the static crystal's bands, which is crude at 10²¹ per cm³. Phonon drag and polarons are left out, and whether the crystal can be so doped or so heated isn't calculated."], "caution": "Some of these results are doubtful; see the notes after them.", "values": {"net_doping_per_cm3": [1e+18, 1e+19, 1e+20, 1e+21], "seebeck_coefficient_microvolt_per_K": {"300 K": [-340, -172, -45, null], "600 K": [-126, -215, -98, null], "900 K": [-93, -155, -150, null]}, "seebeck_coefficient_with_scattering_by_density_of_states_microvolt_per_K": {"300 K": [-311, -141, -21, null], "600 K": [-162, -184, -42, null], "900 K": [-127, -146, -67, null]}, "seebeck_coefficient_by_axis_microvolt_per_K": {"best conducting": {"300 K": [-349, -169, -44, null], "600 K": [-224, -230, -94, null], "900 K": [-177, -211, -143, null]}, "second": {"300 K": [-312, -171, -41, null], "600 K": [15, -164, -98, null], "900 K": [38, -29, -177, null]}, "third": {"300 K": [-310, -202, -58, null], "600 K": [58, -190, -122, null], "900 K": [17, -79, -159, null]}}, "conductivity_over_relaxation_time_1e18_per_ohm_m_s": {"300 K": [0.14, 1.3, 11, null], "600 K": [0.63, 1.3, 10, null], "900 K": [1.9, 2.3, 9.9, null]}, "conductivity_over_relaxation_time_by_axis_1e18_per_ohm_m_s": {"best conducting": {"300 K": [0.32, 2.9, 24, null], "600 K": [1.2, 2.9, 23, null], "900 K": [3.4, 4.4, 21, null]}, "second": {"300 K": [0.062, 0.57, 4.6, null], "600 K": [0.4, 0.63, 4.4, null], "900 K": [1.3, 1.3, 4.4, null]}, "third": {"300 K": [0.033, 0.33, 4.4, null], "600 K": [0.31, 0.46, 4.4, null], "900 K": [1.0, 1.1, 4.4, null]}}, "undoped_seebeck_coefficient_microvolt_per_K": {"300 K": -129, "600 K": -90, "900 K": -84}, "undoped_seebeck_coefficient_with_scattering_by_density_of_states_microvolt_per_K": {"300 K": -179, "600 K": -142, "900 K": -123}, "undoped_seebeck_coefficient_by_axis_microvolt_per_K": {"best conducting": {"300 K": -285, "600 K": -195, "900 K": -170}, "second": {"300 K": 11, "600 K": 35, "900 K": 43}, "third": {"300 K": 237, "600 K": 102, "900 K": 28}}, "undoped_conductivity_over_relaxation_time_1e18_per_ohm_m_s": {"300 K": 0.039, "600 K": 0.59, "900 K": 1.9}, "undoped_conductivity_over_relaxation_time_by_axis_1e18_per_ohm_m_s": {"best conducting": {"300 K": 0.072, "600 K": 1.1, "900 K": 3.3}, "second": {"300 K": 0.026, "600 K": 0.4, "900 K": 1.3}, "third": {"300 K": 0.021, "600 K": 0.32, "900 K": 1.0}}, "undoped_carriers_of_each_sign_per_cm3": {"300 K": 1.9e+17, "600 K": 3.2e+18, "900 K": 1.1e+19}, "fermi_level_above_the_conduction_band_bottom_eV": {"300 K": [-0.05, 0.02, 0.21, null], "600 K": [-0.08, -0.01, 0.19, null], "900 K": [-0.07, -0.04, 0.16, null]}, "conductivity_mass_in_electron_masses": {"300 K": [0.22, 0.22, 0.26, null], "600 K": [0.23, 0.24, 0.27, null], "900 K": [0.26, 0.26, 0.29, null]}, "seebeck_mass_in_electron_masses": {"300 K": [0.36, 0.35, 0.33, null], "600 K": [0.34, 0.34, 0.38, null], "900 K": [0.38, 0.39, 0.45, null]}, "highest_power_factor_over_relaxation_time_1e10_W_per_m_K2_s": {"300 K": 7.2, "600 K": 23, "900 K": 41}, "doping_at_that_power_factor_per_cm3": {"300 K": 6e+20, "600 K": 6e+20, "900 K": 7e+20}, "seebeck_coefficient_at_that_power_factor_microvolt_per_K": {"300 K": -39, "600 K": -69, "900 K": -93}, "with_a_coefficient_of_at_least_100_microvolt_per_K": {"highest_power_factor_over_relaxation_time_1e10_W_per_m_K2_s": {"300 K": 3.8, "600 K": 10, "900 K": 40}, "doping_at_that_power_factor_per_cm3": {"300 K": 1e+19, "600 K": 9e+19, "900 K": 5e+20}, "seebeck_coefficient_at_that_power_factor_microvolt_per_K": {"300 K": -149, "600 K": -101, "900 K": -101}}, "gap_of_these_bands_eV": 0.19}, "structure": {"cell": {"a": 5.829, "b": 14.81, "c": 4.727, "beta": 106.85}, "sites": [["Ag", "4e", 0.25, 0.25, 0], ["Au", "4h", 0, 0.1096, 0.5], ["P", "4i", 0.3171, 0, 0.0335], ["P", "8j", 0.1671, 0.3802, 0.681]], "relaxed_in": "r²SCAN", "starting_structure": "a calculated one, made by putting other elements into a structure from the Materials Project or the Crystallography Open Database and relaxing it with the learned potential PET-OMat"}, "ground_state": {"method": "r²SCAN", "program": "our DFT code", "energy_above_hull_meV_per_atom": 7, "magnetic_order": "none"}, "repeats": [{"of": "Boltzmann transport at a constant relaxation time", "report": ["Where the record gives no value, any figure that this repeat has for it isn't a value either.", "It rests on VASP's bands in r²SCAN, with spin–orbit coupling. Only the bands were repeated. Any amount by which they were moved apart is set by the first code's gaps, and is unchecked. The interpolation, the sums and what is assumed of the scattering are the same for both codes.", "The bands then have a gap of 0.22 eV.", "At the same dopings, the Seebeck coefficients in μV/K are −357, −174, −46 and none at 300 K; −150, −232, −102 and none at 600 K; −100, −176, −156 and none at 900 K.", "Undoped, the coefficient is −142 at 300 K; −97 at 600 K; −89 at 900 K.", "The doped conductivities over the relaxation time, in 10¹⁸/(Ω m s), are 0.13, 1.3, 11 and none at 300 K; 0.47, 1.3, 10 and none at 600 K; 1.6, 2.0, 9.8 and none at 900 K."], "run_times": {"this_calculation": ["BoltzTraP2, band interpolation and Boltzmann transport (10 atoms, 8 bands, 494 irreducible k-points): 30 s on 4 vCPUs (AMD EPYC).", "BoltzTraP2, band interpolation and search for valleys (10 atoms, 8 bands, 494 irreducible k-points): 25 s on 4 vCPUs (AMD EPYC)."]}}], "notes_on_the_results": {"notes": ["The undoped crystal's own electrons and holes change the coefficient by 10 μV/K or more up to 10¹⁸ per cm³ at 300 K, up to 10¹⁹ at 600 K and up to 10¹⁹ at 900 K, and the second set's often at heavier doping and lower temperature too. Those values hang on the gap, and on giving electrons and holes the same relaxation time. r²SCAN usually makes a gap too narrow. HSE06 gives these bands a gap of 0.56 eV.", "The bands have a gap of 0.19 eV, against a gap of 0.22 eV without spin–orbit coupling.", "Within 0.3 eV of their bottom, the conduction bands have minima at the zone-boundary point k = (0, 0, 0.5) (one valley). Here k is in the reciprocal axes of the conventional cell. Valleys with a barrier of under 15 meV between them count as one.", "A null Seebeck coefficient at one doping is where the Fermi level would lie over 0.5 eV beyond the gap, which wasn't calculated.", "The highest power factor is sought among the dopings of 10¹⁷ to 10²¹ per cm³ that give the coefficient the carriers' own sign, and leave the Fermi level within 0.5 eV of the gap. At 300, 600 and 900 K its coefficient is under 100 μV/K in size, so the carriers' own conduction of heat would leave a poor thermoelectric.", "The remaining notes are on the crystal's structure and ground state.", "The crystal lies 7 meV per atom above another structure of this formula, one from our own calculations in space group C2/m too but with its atoms arranged differently.", "In r²SCAN, a gap as narrow as this crystal's is often half the real one, or less."]}, "run_times": {"this_property": ["Our DFT code, r²SCAN+SOC single point with band energies, 4 runs (10 atoms, 90 k-points): from 14 s (bands at 77 k-points) to 43 s (bands at 233 k-points) on 16 vCPUs (AMD EPYC), summing to 98 s.", "BoltzTraP2, band interpolation and Boltzmann transport (10 atoms, 4 bands, 478 irreducible k-points): 31 s on 4 vCPUs (AMD EPYC).", "BoltzTraP2, band interpolation and search for valleys (10 atoms, 4 bands, 478 irreducible k-points): 25 s on 4 vCPUs (AMD EPYC).", "Together these used 30 vCPU-minutes."]}}